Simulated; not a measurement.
{"material": "KTaO₃/Sr₀.₅Pb₀.₅Zr₀.₅Sn₀.₅O₃ on KTaO₃(001)", "family": "junctions of perovskite oxides", "design": {"substrate": "KTaO3", "face": "001", "first": "KTaO3", "second": "Sr0.5Pb0.5Zr0.5Sn0.5O3"}, "junction": "KTaO₃/Sr₀.₅Pb₀.₅Zr₀.₅Sn₀.₅O₃ on KTaO₃(001)", "structure": "perovskite", "substrate": "KTaO₃", "face": "(001)", "method": {"program": "dft", "version": "0.2.0 for most permittivities and relaxations of superlattices", "settings": "PAW at 520 eV. Each layer is relaxed in r²SCAN as a strained bulk crystal. Its band edges are those of a dielectric-dependent hybrid, which is PBE0 with its share of exact exchange set once to the inverse of the layer's electronic permittivity in r²SCAN. r²SCAN adds the shifts from a finer k-mesh and from spin–orbit coupling. The potentials at the atoms of an r²SCAN superlattice line up the two layers, whose middles are held while the interfaces relax, and the barriers are the mean of its two interfaces'."}, "check_against_measurements": {"summary": "The barrier for holes was compared with five measured junctions (Schafranek et al., 2011; Treske et al., 2015; Baniecki et al., 2017; Kim et al., 2019; Hoffmann et al., 2026), which are too few for a verdict. Two of the five are photoemission values that their authors think 0.3 and 0.4 eV too small, and two more junctions were left out since laboratories disagree. Its mean error was 0.58 eV in a value, more than the measured values' mean size of 0.34 eV, and 0.43 eV in a change between two junctions, which beats predicting no change (0.73 eV) only through one of the five. Two barriers calculated as 1.1 eV were measured as 0.16 and 0.30 eV, and one calculated as −0.54 eV as 0.15 eV. HSE06, which hadn't been chosen beforehand, did better on the same five, with 0.37 eV in a value and 0.16 eV in a change. The barrier for electrons did worse than predicting no change, with a mean error of 1.2 eV on six junctions, whose values were derived from valence offsets and gaps, or from tunnelling fits that their authors call underestimates (Kim et al., 2017 and 2019; Cho et al., 2021). Alloys and the gaps are unchecked.", "properties": {"barrier for holes": {"bar": "missed, with too few cases, an error in a change of 0.43 eV, against a bar of 0.35 and 0.73 for predicting no change, and an error in a value of 0.58 eV, against a bar of 0.17", "least_change_taken_as_resolved": "0.75 eV"}}, "failed": {"barrier for electrons": "an error in a change of 0.83 eV, against a bar of 0.13 and 0.27 for predicting no change"}}, "warnings": "An alloy is one small ordered cell, the interfaces are undoped, and the atoms don't vibrate. Whether a layer could be grown, or would relax its strain, separate or take another structure, is untested. Each bulk layer keeps a centre of inversion, so a ferroelectric is calculated unpolarised. The superlattice's free planes can polarise. In five junctions with a titanate, barring their moves in the plane changed the r²SCAN line-up by up to 0.05 eV. Relaxed in the DFT code's r²SCAN, eleven alloys' lattice constants lay from 0.1% below to 0.8% above the interpolated ones, so an alloy's strains can be out by that much. Two B cations in equal amounts are in rock-salt order, whose gap may be far from a random alloy's. The layers share an AO plane at one interface and a BO₂ plane at the other, and the barriers are the mean of the two. Those planes leave no charge even where the cations' valences differ, so any electron gas is left out.", "definitions": "The barrier for electrons is the second layer's conduction edge less the first's, and that for holes is the first's valence edge less the second's. Of the four methods, the last is the result, and the only one that the check against measurements speaks of. The substrate only sets the lattice in the plane. Strain is positive under tension, against a lattice that in an alloy is interpolated linearly between calculated ones.", "barriers_from_the_first_layer_into_the_second_eV": {"r²SCAN": {"electrons": 1.638, "holes": -0.598}, "HSE06": {"electrons": 1.574, "holes": -0.815}, "dielectric-dependent hybrid": {"electrons": 1.566, "holes": -0.767}, "that hybrid with spin–orbit coupling": {"electrons": 1.125, "holes": -0.773}}, "calculated_alignment": "staggered (type II)", "layers": [{"material": "KTaO₃", "is_an_ordered_model_of_an_alloy": false, "strains_along_the_cell_vectors_in_the_plane_percent": [0.0, 0.0], "principal_strains_in_the_plane_percent": [0.0, 0.0], "strain_along_the_growth_percent": -0.0, "mean_bonds_A": {"Ta–O": 1.995}, "mean_B_O_B_angles_degrees": {"in the plane": 180.0, "across the plane": 180.0}, "electronic_permittivity_r2scan": 4.91, "share_of_exact_exchange": 0.204, "orbitals_of_the_edges_r2scan": {"valence": {"O 2p": 1.0}, "conduction": {"Ta 5d": 1.0}}, "gap_eV": {"r²SCAN": 2.626, "HSE06": 3.579, "dielectric-dependent hybrid": 3.922, "that hybrid with spin–orbit coupling": 3.775}, "structure_before_relaxing_A": {"symbols": ["O", "O", "O", "O", "O", "O", "O", "O", "O", "O", "O", "O", "Ta", "Ta", "Ta", "Ta", "K", "K", "K", "K"], "cell": [[5.643, 0.0, 0.0], [0.0, 5.643, 0.0], [0.0, 0.0, 7.98]], "positions": [[1.269675, 1.551825, -0.19951], [4.091175, 1.269675, 0.19951], [1.551825, 4.373325, -0.19951], [4.373325, 4.091175, 0.19951], [0.282136, 0.0, 1.995], [2.539364, 2.8215, 1.995], [1.269675, 1.551825, 4.18951], [4.091175, 1.269675, 3.79049], [1.551825, 4.373325, 4.18951], [4.373325, 4.091175, 3.79049], [-0.282136, 0.0, 5.985], [3.103636, 2.8215, 5.985], [0.0, 0.0, 0.0], [2.8215, 2.8215, 0.0], [0.0, 0.0, 3.99], [2.8215, 2.8215, 3.99], [2.8215, 0.0, 1.995], [0.0, 2.8215, 1.995], [2.8215, 0.0, 5.985], [0.0, 2.8215, 5.985]]}, "structure_after_relaxing_A": {"symbols": ["O", "O", "O", "O", "O", "O", "O", "O", "O", "O", "O", "O", "Ta", "Ta", "Ta", "Ta", "K", "K", "K", "K"], "cell": [[5.643, 0.0, 0.0], [0.0, 5.643, 0.0], [0.0, 0.0, 7.979833]], "positions": [[1.410542, 1.410984, 7.979311], [4.232042, 1.410516, 0.000522], [1.410958, 4.232484, 7.979311], [4.232458, 4.232016, 0.000522], [0.000791, -5.2e-05, 1.994958], [2.820709, 2.821448, 1.994958], [1.410542, 1.410984, 3.990439], [4.232042, 1.410516, 3.989395], [1.410958, 4.232484, 3.990439], [4.232458, 4.232016, 3.989395], [5.642209, 5.2e-05, 5.984875], [2.822291, 2.821552, 5.984875], [0.0, -0.0, 0.0], [2.8215, 2.8215, 0.0], [0.0, -0.0, 3.989917], [2.8215, 2.8215, 3.989917], [2.821659, -0.000217, 1.994958], [-0.000159, 2.821283, 1.994958], [2.821341, 0.000217, 5.984875], [0.000159, 2.821717, 5.984875]]}}, {"material": "Sr₀.₅Pb₀.₅Zr₀.₅Sn₀.₅O₃", "is_an_ordered_model_of_an_alloy": true, "strains_along_the_cell_vectors_in_the_plane_percent": [-2.45, -2.45], "principal_strains_in_the_plane_percent": [-2.45, -2.45], "strain_along_the_growth_percent": 2.6, "mean_bonds_A": {"Zr–O": 2.079, "Sn–O": 2.05}, "mean_B_O_B_angles_degrees": {"in the plane": 155.4, "across the plane": 168.4}, "electronic_permittivity_r2scan": 4.81, "share_of_exact_exchange": 0.208, "orbitals_of_the_edges_r2scan": {"valence": {"O 2p": 0.737, "Pb 6s": 0.248}, "conduction": {"O 2s": 0.156, "O 2p": 0.087, "Zr 5s": 0.014, "Zr 4d": 0.193, "Sn 5s": 0.113, "Pb 6p": 0.432}}, "gap_eV": {"r²SCAN": 3.665, "HSE06": 4.338, "dielectric-dependent hybrid": 4.721, "that hybrid with spin–orbit coupling": 4.127}, "structure_before_relaxing_A": {"symbols": ["O", "O", "O", "O", "O", "O", "O", "O", "O", "O", "O", "O", "Zr", "Sn", "Sn", "Zr", "Sr", "Pb", "Sr", "Pb"], "cell": [[5.643, 0.0, 0.0], [0.0, 5.643, 0.0], [0.0, 0.0, 8.303905]], "positions": [[1.269675, 1.551825, -0.207603], [4.091175, 1.269675, 0.207603], [1.551825, 4.373325, -0.207603], [4.373325, 4.091175, 0.207603], [0.282142, 0.0, 2.075976], [2.539358, 2.8215, 2.075976], [1.551825, 1.269675, 4.359556], [4.373325, 1.551825, 3.944349], [1.269675, 4.091175, 4.359556], [4.091175, 4.373325, 3.944349], [-0.282142, 0.0, 6.227929], [3.103642, 2.8215, 6.227929], [0.0, 0.0, 0.0], [2.8215, 2.8215, 0.0], [0.0, 0.0, 4.151953], [2.8215, 2.8215, 4.151953], [2.8215, 0.0, 2.075976], [0.0, 2.8215, 2.075976], [2.8215, 0.0, 6.227929], [0.0, 2.8215, 6.227929]]}, "structure_after_relaxing_A": {"symbols": ["O", "O", "O", "O", "O", "O", "O", "O", "O", "O", "O", "O", "Zr", "Sn", "Sn", "Zr", "Sr", "Pb", "Sr", "Pb"], "cell": [[5.643, 0.0, 0.0], [0.0, 5.643, 0.0], [-0.029181, -0.042968, 8.394085]], "positions": [[1.100893, 1.673619, 8.384907], [3.907265, 1.107923, 0.151864], [1.706554, 4.492109, 8.24222], [4.512926, 3.926413, 0.009178], [0.125213, -0.177604, 2.108975], [2.644509, 2.938003, 2.0857], [1.694451, 1.067562, 4.202851], [4.498754, 1.647088, 4.017999], [1.115065, 3.952944, 4.376086], [3.919368, 4.53247, 4.191234], [5.488606, 0.134636, 6.285109], [2.96931, 2.662029, 6.308385], [-0.0, 0.0, 0.0], [2.8215, 2.8215, 0.0], [-0.01459, -0.021484, 4.197042], [2.80691, 2.800016, 4.197042], [2.808304, -0.021777, 2.117529], [0.06177, 2.883734, 2.083276], [2.805515, -0.021191, 6.276556], [-0.090951, 2.716298, 6.310809]]}}], "superlattice": {"thicknesses_A": {"KTaO₃": 21.9, "Sr₀.₅Pb₀.₅Zr₀.₅Sn₀.₅O₃": 27.3}, "atoms_held": [1, 3, 6, 8, 11, 14, 17, 20, 23, 26, 29, 31, 34, 36, 39, 42, 45, 48, 51, 53, 56, 59, 63, 66, 70, 73, 76, 79, 82, 85, 89, 92, 95, 98, 102, 105, 108, 111, 115, 118], "structure_before_relaxing_A": {"symbols": ["O", "O", "O", "O", "O", "O", "O", "O", "O", "O", "O", "O", "O", "O", "O", "O", "O", "O", "O", "O", "O", "O", "O", "O", "O", "O", "O", "O", "O", "O", "O", "O", "O", "Ta", "Ta", "Ta", "Ta", "Ta", "Ta", "Ta", "Ta", "Ta", "Ta", "Ta", "K", "K", "K", "K", "K", "K", "K", "K", "K", "K", "K", "O", "O", "O", "O", "O", "O", "O", "O", "O", "O", "O", "O", "O", "O", "O", "O", "O", "O", "O", "O", "O", "O", "O", "O", "O", "O", "O", "O", "O", "O", "O", "O", "O", "O", "O", "O", "O", "O", "O", "Zr", "Zr", "Zr", "Sn", "Sn", "Sn", "Sn", "Sn", "Sn", "Sn", "Zr", "Zr", "Zr", "Sr", "Sr", "Sr", "Pb", "Pb", "Pb", "Sr", "Sr", "Sr", "Sr", "Pb", "Pb", "Pb"], "cell": [[5.643, 0.0, 0.0], [0.0, 5.643, 0.0], [-0.094838, -0.139646, 49.225317]], "positions": [[1.315704, 1.271338, 49.224795], [1.410542, 1.410984, 7.979311], [1.410542, 1.410984, 15.959144], [4.232042, 1.410516, 7.980355], [4.232042, 1.410516, 15.960188], [1.31612, 4.092838, 49.224795], [1.410958, 4.232484, 7.979311], [1.410958, 4.232484, 15.959144], [4.232458, 4.232016, 7.980355], [4.232458, 4.232016, 15.960188], [0.000791, -5.2e-05, 1.994958], [0.000791, -5.2e-05, 9.974791], [0.000791, -5.2e-05, 17.954624], [2.820709, 2.821448, 1.994958], [2.820709, 2.821448, 9.974791], [2.820709, 2.821448, 17.954624], [1.410542, 1.410984, 3.990439], [1.410542, 1.410984, 11.970272], [1.410542, 1.410984, 19.950105], [4.232042, 1.410516, 3.989395], [4.232042, 1.410516, 11.969228], [4.232042, 1.410516, 19.949061], [1.410958, 4.232484, 3.990439], [1.410958, 4.232484, 11.970272], [1.410958, 4.232484, 19.950105], [4.232458, 4.232016, 3.989395], [4.232458, 4.232016, 11.969228], [4.232458, 4.232016, 19.949061], [-0.000791, 5.2e-05, 5.984875], [-0.000791, 5.2e-05, 13.964708], [2.822291, 2.821552, 5.984875], [2.822291, 2.821552, 13.964708], [2.822291, 2.821552, 21.944541], [-0.0, -0.0, -0.0], [-0.0, -0.0, 7.979833], [-0.0, -0.0, 15.959666], [2.8215, 2.8215, 7.979833], [2.8215, 2.8215, 15.959666], [-0.0, -0.0, 3.989917], [-0.0, -0.0, 11.96975], [-0.0, -0.0, 19.949583], [2.8215, 2.8215, 3.989917], [2.8215, 2.8215, 11.96975], [2.8215, 2.8215, 19.949583], [2.821659, -0.000217, 1.994958], [2.821659, -0.000217, 9.974791], [2.821659, -0.000217, 17.954624], [-0.000159, 2.821283, 1.994958], [-0.000159, 2.821283, 9.974791], [-0.000159, 2.821283, 17.954624], [2.821341, 0.000217, 5.984875], [2.821341, 0.000217, 13.964708], [0.000159, 2.821717, 5.984875], [0.000159, 2.821717, 13.964708], [0.000159, 2.821717, 21.944541], [1.122779, 1.705845, 24.033884], [1.093598, 1.662877, 32.427969], [1.064417, 1.619909, 40.822054], [3.89997, 1.097181, 24.194926], [3.870789, 1.054213, 32.589011], [3.841608, 1.011245, 40.983096], [3.907265, 1.107923, 0.151864], [1.72844, 4.524335, 23.891197], [1.699259, 4.481367, 32.285282], [1.670078, 4.438399, 40.679367], [4.505631, 3.915671, 24.05224], [4.47645, 3.872703, 32.446325], [4.447269, 3.829735, 40.84041], [4.512926, 3.926413, 0.009178], [0.117918, 5.454654, 26.152037], [0.088737, 5.411686, 34.546122], [0.059556, 5.368718, 42.940207], [2.637214, 2.927261, 26.128762], [2.608033, 2.884293, 34.522847], [2.578852, 2.841325, 42.916932], [1.687156, 1.05682, 28.245913], [1.657975, 1.013852, 36.639998], [1.628794, 0.970884, 45.034083], [4.491459, 1.636346, 28.061061], [4.462278, 1.593378, 36.455146], [4.433097, 1.55041, 44.849231], [1.10777, 3.942202, 28.419148], [1.078589, 3.899234, 36.813233], [1.049408, 3.856266, 45.207318], [3.912073, 4.521728, 28.234296], [3.882892, 4.47876, 36.628381], [3.853711, 4.435792, 45.022466], [5.510492, 0.166862, 21.934086], [5.481311, 0.123894, 30.328171], [5.45213, 0.080926, 38.722256], [5.422949, 0.037958, 47.116341], [2.962015, 2.651287, 30.351447], [2.932834, 2.608319, 38.745532], [2.903653, 2.565351, 47.139617], [-0.007295, -0.010742, 24.043062], [-0.036476, -0.05371, 32.437147], [-0.065657, -0.096678, 40.831232], [2.814205, 2.810758, 24.043062], [2.785024, 2.76779, 32.437147], [2.755843, 2.724822, 40.831232], [2.8215, 2.8215, 0.0], [-0.021885, -0.032226, 28.240104], [-0.051066, -0.075194, 36.634189], [-0.080247, -0.118162, 45.028274], [2.799615, 2.789274, 28.240104], [2.770434, 2.746306, 36.634189], [2.741253, 2.703338, 45.028274], [2.801009, -0.032519, 26.160591], [2.771828, -0.075487, 34.554676], [2.742647, -0.118455, 42.948761], [0.054475, 2.872992, 26.126338], [0.025294, 2.830024, 34.520423], [-0.003887, 2.787056, 42.914508], [2.827401, 0.011035, 21.925533], [2.79822, -0.031933, 30.319618], [2.769039, -0.074901, 38.713703], [2.739858, -0.117869, 47.107788], [5.544754, 2.705556, 30.353871], [5.515573, 2.662588, 38.747956], [5.486392, 2.61962, 47.142041]]}, "structure_after_relaxing_A": {"symbols": ["O", "O", "O", "O", "O", "O", "O", "O", "O", "O", "O", "O", "O", "O", "O", "O", "O", "O", "O", "O", "O", "O", "O", "O", "O", "O", "O", "O", "O", "O", "O", "O", "O", "Ta", "Ta", "Ta", "Ta", "Ta", "Ta", "Ta", "Ta", "Ta", "Ta", "Ta", "K", "K", "K", "K", "K", "K", "K", "K", "K", "K", "K", "O", "O", "O", "O", "O", "O", "O", "O", "O", "O", "O", "O", "O", "O", "O", "O", "O", "O", "O", "O", "O", "O", "O", "O", "O", "O", "O", "O", "O", "O", "O", "O", "O", "O", "O", "O", "O", "O", "O", "Zr", "Zr", "Zr", "Sn", "Sn", "Sn", "Sn", "Sn", "Sn", "Sn", "Zr", "Zr", "Zr", "Sr", "Sr", "Sr", "Pb", "Pb", "Pb", "Sr", "Sr", "Sr", "Sr", "Pb", "Pb", "Pb"], "cell": [[5.643, 0.0, 0.0], [0.0, 5.643, 0.0], [-0.094838, -0.139646, 49.225317]], "positions": [[1.250475, 1.300314, 49.104534], [1.410542, 1.410984, 7.979311], [1.409137, 1.410316, 15.959933], [4.232042, 1.410516, 7.980355], [4.231066, 1.410095, 15.965397], [1.370653, 4.202859, 49.035463], [1.410958, 4.232484, 7.979311], [1.409977, 4.230656, 15.954263], [4.232458, 4.232016, 7.980355], [4.231364, 4.229736, 15.961009], [0.028604, -0.014715, 1.961612], [0.000791, -5.2e-05, 9.974791], [0.006213, -0.012319, 17.94982], [2.805701, 2.847879, 2.02701], [2.820709, 2.821448, 9.974791], [2.807935, 2.826707, 17.956992], [1.410409, 1.407836, 3.989323], [1.410542, 1.410984, 11.970272], [1.439751, 1.374729, 19.976563], [4.240877, 1.409364, 3.975099], [4.232042, 1.410516, 11.969228], [4.227114, 1.406076, 19.932072], [1.407913, 4.238234, 4.002538], [1.410958, 4.232484, 11.970272], [1.417168, 4.239252, 19.997705], [4.239878, 4.240007, 3.988105], [4.232458, 4.232016, 11.969228], [4.194478, 4.262733, 19.972115], [-0.001887, 0.004673, 5.983563], [-0.000791, 5.2e-05, 13.964708], [2.826341, 2.82054, 5.987681], [2.822291, 2.821552, 13.964708], [2.848354, 2.767246, 21.909352], [0.000616, 0.012646, -0.007427], [0.0, 0.0, 7.979833], [-0.000149, -0.001591, 15.957014], [2.8215, 2.8215, 7.979833], [2.820051, 2.821191, 15.957373], [0.004271, 0.003798, 3.998206], [0.0, 0.0, 11.96975], [0.002338, 0.001546, 19.958537], [2.822313, 2.828623, 3.970054], [2.8215, 2.8215, 11.96975], [2.828789, 2.818595, 19.962396], [2.825994, 0.007423, 1.986226], [2.821659, -0.000217, 9.974791], [2.820894, -0.002098, 17.934618], [-0.000223, 2.824728, 1.976405], [-0.000159, 2.821283, 9.974791], [0.000148, 2.819948, 17.949246], [2.823659, 0.00272, 5.982041], [2.821341, 0.000217, 13.964708], [0.000638, 2.82303, 5.981697], [0.000159, 2.821717, 13.964708], [0.008422, 2.829891, 21.998339], [1.18471, 1.642703, 24.078405], [1.093598, 1.662877, 32.427969], [1.063838, 1.61711, 40.82999], [3.92277, 1.12708, 24.094911], [3.870789, 1.054213, 32.589011], [3.838319, 1.006083, 40.979891], [4.192539, 1.317308, -0.051866], [1.710661, 4.507451, 23.921359], [1.699259, 4.481367, 32.285282], [1.66899, 4.436078, 40.696264], [4.439913, 3.984828, 24.096125], [4.47645, 3.872703, 32.446325], [4.445644, 3.828485, 40.847879], [4.319974, 4.215426, -0.118183], [0.095319, 5.480395, 26.160876], [0.088737, 5.411686, 34.546122], [0.040971, 5.380102, 42.952532], [2.655301, 2.901743, 26.137827], [2.608033, 2.884293, 34.522847], [2.592858, 2.821783, 42.925821], [1.695783, 1.051895, 28.24826], [1.657975, 1.013852, 36.639998], [1.643428, 0.948368, 45.050607], [4.509509, 1.65482, 28.074998], [4.462278, 1.593378, 36.455146], [4.457299, 1.564447, 44.932787], [1.098568, 3.936107, 28.399414], [1.078589, 3.899234, 36.813233], [1.01022, 3.815674, 45.181165], [3.905921, 4.53291, 28.234055], [3.882892, 4.47876, 36.628381], [3.841741, 4.444703, 45.039935], [5.584106, 0.019232, 21.900746], [5.486515, 0.11878, 30.330085], [5.45213, 0.080926, 38.722256], [5.488964, -0.038322, 47.147163], [2.959813, 2.65784, 30.352642], [2.932834, 2.608319, 38.745532], [2.843272, 2.63101, 47.132097], [0.001323, -0.007614, 24.071065], [-0.036476, -0.05371, 32.437147], [-0.068496, -0.097288, 40.83329], [2.813437, 2.818484, 24.049814], [2.785024, 2.76779, 32.437147], [2.755787, 2.720916, 40.833265], [2.82469, 2.830797, -0.017157], [-0.021153, -0.028238, 28.244196], [-0.051066, -0.075194, 36.634189], [-0.07779, -0.124336, 45.046136], [2.8009, 2.791729, 28.237589], [2.770434, 2.746306, 36.634189], [2.739465, 2.699259, 45.042028], [2.811662, -0.021736, 26.129918], [2.771828, -0.075487, 34.554676], [2.740485, -0.125589, 42.948495], [0.054266, 2.8716, 26.120857], [0.025294, 2.830024, 34.520423], [-0.007316, 2.783371, 42.925269], [2.839794, 0.014049, 22.004515], [2.79895, -0.02976, 30.320324], [2.769039, -0.074901, 38.713703], [2.729357, -0.129894, 47.175449], [5.545843, 2.710098, 30.344051], [5.515573, 2.662588, 38.747956], [5.499785, 2.652342, 47.12946]]}}, "run_times": ["r²SCAN relaxation of a strained layer in the DFT code, 4 runs (20 atoms): 20 to 65 s each on 16 vCPUs (AMD EPYC, Intel Xeon).", "r²SCAN bands and permittivity of a strained layer in the DFT code, 2 runs (20 atoms): 50 to 90 s each on 16 vCPUs (AMD EPYC).", "r²SCAN, HSE06, dielectric-dependent hybrid and spin–orbit levels of a strained layer in the DFT code, 2 runs (20 atoms): 105 to 139 s each on 16 vCPUs (AMD EPYC).", "r²SCAN relaxation of the superlattice (120 atoms): 219 s on 16 vCPUs (Intel Xeon)."]}